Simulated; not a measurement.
{"formula": "LaMoO4", "space_group": "P4/nbm", "property": "relaxed structure and formation energy", "method": {"name": "r²SCAN+U (U = 2.7 eV on Mo)", "program": "dft", "known_error": "On oxides and halides with a U in our tests, it missed measured formation enthalpies by 0.03 eV per atom and volumes by 1% on average. Its competing phases and elements may have used any of our builds. Put on one zero, their energies agreed within 0.13 meV per atom in nine of ten, but about one magnetic run in fifty ended in another state."}, "notes": ["The hull is built from a list of measured and predicted phases of these elements, in the same method. Most of those were relaxed by a learned potential and then loosely by DFT, which in a few left the potential's cell as it was.", "The energies of the metals with a U, and of O₂, F₂ and Cl₂, each have a shift that is fitted to measured formation enthalpies.", "The formation energy is relative to double hcp La, Mo's fitted energy and O₂'s fitted energy.", "The gap in r²SCAN+U may be too narrow, but a U on Mo or W can also open a gap in a crystal that is really a metal.", "r²SCAN+U can choose the wrong magnetic order, or give one to a crystal that really has none.", "A U can give moments to a compound with one d electron that really has none, as it does the metal SrVO₃, and VO₂, whose ions really pair."], "caution": "Some of these results are doubtful; see the notes after them.", "values": {"formation_energy_eV_per_atom": -2.838, "energy_above_hull_meV_per_atom": 38, "band_gap_eV": 0.7, "gap_is_direct": false, "least_direct_gap_eV": 1.16, "density_g_per_cm3": 5.91, "volume_Å3_per_atom": 13.99, "magnetic_order": "antiferromagnetic", "kind_of_order_is_decided_in_this_method": true, "net_moment_μB_per_formula_unit": 0.0, "dimensions_of_bonding": 3, "is_polar": false, "nearest_neighbours_Å": {"Mo–O": 1.86, "La–O": 2.51}, "neighbours": {"La": "8 O at 2.51 Å [LaO₈ square antiprism]", "Mo": "4 O at 1.86 Å [MoO₄ tetrahedron, angles 97 to 116°]", "O": "1 Mo at 1.86 Å and 2 La at 2.51 Å"}, "shortest_distances_of_other_pairs_Å": {"La–Mo": 3.85}, "lowest_mixture_of_other_formulas": [{"formula": "La2MoO6", "space_group": "I4_1/acd", "share_of_atoms": 0.75, "formation_energy_eV_per_atom": -3.151, "structure_is_from": "the Materials Project"}, {"formula": "MoO2", "space_group": "P4_2/mnm", "share_of_atoms": 0.25, "formation_energy_eV_per_atom": -2.052, "structure_is_from": "the Materials Project"}], "energy_above_that_mixture_meV_per_atom": 38}, "structure": {"origin_choice": 2, "cell": {"a": 5.697, "c": 5.173}, "sites": [["La", "2a", 0.25, 0.25, 0], ["Mo", "2d", 0.75, 0.25, 0.5], ["O", "8m", 0.0773, 0.9227, 0.2626]], "relaxed_in": "r²SCAN+U (U = 2.7 eV on Mo)", "before_relaxation": {"source": "a calculated one from the Alexandria database", "space_group": "Pnc2", "cell": {"a": 5.257, "b": 5.686, "c": 5.675}, "sites": [["La", "2a", 0, 0, 0], ["Mo", "2b", 0.5, 0, 0.4823], ["O", "4c", 0.2293, 0.1654, 0.3468], ["O", "4c", 0.2966, 0.6924, 0.1891]]}}, "notes_on_the_results": {"notes": ["DFT reaches this structure both by itself and after a learned potential has taken the relaxation's first steps. Its relaxation looked for no distortion of lower symmetry, except any that an order of spins or orbitals brings. A separate calculation of its harmonic phonons, in the same method, gave an imaginary mode. That may mean that the crystal would distort at 0 K, but in a metal or a magnet it can also be only an error of that calculation. These values are for the structure as given.", "The crystal's relaxation began in space group Pnc2 with 12 atoms in the primitive cell, and ended within 0.03 Å of the higher symmetry of space group P4/nbm.", "Through its 8 O, La shares edges with 4 La, and corners with 8 Mo. Through its 4 O, Mo shares corners with 8 La.", "Another structure of this formula, one from Alexandria in space group C2/c, lies 28 meV per atom below the crystal. That structure has a formation energy of −2.866 eV per atom and 13.8 Å³ per atom, and is listed with 12 atoms in its primitive cell. On its own mesh of k-points, that structure's gap is 1.0 eV in r²SCAN+U (a full calculation may find another magnetic order, and a gap that differs by about 1 eV).", "Occupations of the d shells' natural orbitals, out of 1 for each spin, with U = 2.7 eV on Mo: Mo, majority 0.98, 0.38 × 2, 0.36, 0.33 and minority 0.36 × 2, 0.32, 0.31, 0.24.", "The electrons with a U may settle in several states, and this is the lowest that a search found in this cell.", "The band gap is indirect, from M to Γ. The least direct gap lies at M."]}, "run_times": {"relaxation_and_ground_state": ["The learned potential PET-MAD, first guess at the structure, which DFT may not use (12 atoms): 10 s on 4 vCPUs (AMD EPYC).", "r²SCAN+U single point, 14 runs (12 atoms): from 14 s (120 k-points, light settings) to 73 s (256 k-points, spin-polarised) on 4 vCPUs (AMD EPYC), summing to 7.2 min.", "r²SCAN+U single point, 10 runs (spin-polarised): from 14 s (24 atoms, 60 k-points, light settings) to 22 s (12 atoms, 240 k-points) on 16 vCPUs (AMD EPYC), summing to 2.7 min.", "r²SCAN+U search for the lowest filling of the orbitals, 3 runs (12 atoms, 3×3×3 k-mesh, spin-polarised, light settings): 25 s to 2.1 min each on 4 vCPUs (AMD EPYC), summing to 4.2 min.", "r²SCAN+U relaxation, 3 runs (12 atoms, spin-polarised): from 17 s (54 k-points, 5 steps) to 67 s (240 k-points, 9 steps) on 16 vCPUs (AMD EPYC), summing to 1.9 min.", "r²SCAN+U single point with band energies, 3 runs (12 atoms, 240 k-points, spin-polarised): from 19 s (bands at 17 k-points) to 54 s (bands at 225 k-points) on 16 vCPUs (AMD EPYC), summing to 93 s.", "Together these used 2.4 vCPU-hours."]}}